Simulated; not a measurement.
{"formula": "Ag2GeTeO6", "space_group": "R3", "property": "electric field gradients and quadrupole couplings", "method": {"name": "r²SCAN", "program": "dft", "known_error": "In our tests on 74 crystals, 83 quadrupole couplings of various elements lay typically 10% from the measured ones, and within 25% four times in five, though small ones can be far off."}, "notes": ["The gradients are for atoms at rest. Vzz is the tensor's principal value of largest size. A coupling is the size of eQVzz/h, for the isotope's tabulated quadrupole moment Q (Stone, IAEA, INDC(NDS)-0833, 2021). A site's number counts its element's sites in the structure's order.", "Spin–orbit coupling is left out, which can move the gradients at and beside Te. In our tests it moved some heavy elements' by next to nothing, and Bi's in Bi₂Se₃ by over half.", "The remaining notes are on the crystal's structure and ground state.", "r²SCAN puts Cu's and Ag's filled d levels too high, so such a compound's gap is typically 0.8 to 1.5 eV too narrow, and can close."], "caution": "Some of these results are doubtful; see the notes after them.", "structure": {"cell": {"a": 5.115, "c": 17.043}, "sites": [["Ag", "3a", 0, 0, 0], ["Ag", "3a", 0, 0, 0.2862], ["Ge", "3a", 0, 0, 0.4788], ["Te", "3a", 0, 0, 0.8062], ["O", "9b", 0.0096, 0.3891, 0.0786], ["O", "9b", 0.0504, 0.7169, 0.5388]], "relaxed_in": "r²SCAN", "starting_structure": "a calculated one, made by putting other elements into a structure from the Materials Project or the Crystallography Open Database and relaxing it with the learned potential PET-OMat"}, "values": {"sites": {"Ag1": {"Vzz_1e21_V_per_m2": -1.76, "asymmetry": 0.0}, "Ag2": {"Vzz_1e21_V_per_m2": -2.62, "asymmetry": 0.0}, "Ge": {"Vzz_1e21_V_per_m2": 1.34, "asymmetry": 0.0, "isotope": "73Ge", "quadrupole_coupling_size_MHz": 6.36, "highest_NQR_line_MHz": 1.06}, "Te": {"Vzz_1e21_V_per_m2": 3.37, "asymmetry": 0.0}, "O1": {"Vzz_1e21_V_per_m2": 10.2, "asymmetry": 0.97, "isotope": "17O", "quadrupole_coupling_size_MHz": 6.29, "highest_NQR_line_MHz": 1.67}, "O2": {"Vzz_1e21_V_per_m2": -10.1, "asymmetry": 0.85, "Vzz_axis": "at 89° to its shortest bond (to Ge)", "isotope": "17O", "quadrupole_coupling_size_MHz": 6.27, "highest_NQR_line_MHz": 1.7}}}, "ground_state": {"method": "r²SCAN", "program": "dft", "energy_above_hull_meV_per_atom": 0, "magnetic_order": "none"}, "notes_on_the_results": {"notes": ["By Löwdin's projections, O1's p orbital along the axis of Vzz holds 1.50 electrons, and the two across it 1.78 each on average; O2's p orbital along the axis of Vzz holds 1.86 electrons, and the two across it 1.60 each on average. These counts move charge from anions to cations, so they compare only between sites with like neighbours, and to about 0.03 electron. In our tests such counts followed large changes of a gradient, but not always those of about 10%.", "Where the asymmetry is near 1, Vzz's sign and axis say little."]}, "run_times": {"this_property": ["r²SCAN single point with electric field gradients (10 atoms, 320 k-points): 13 s on 4 vCPUs (AMD EPYC).", "r²SCAN single point (10 atoms, 320 k-points): 20 s on 4 vCPUs (AMD EPYC).", "Together these used 2.2 vCPU-minutes."]}}